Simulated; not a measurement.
{"formula": "Sr6YFe(BO3)6", "space_group": "R-3", "property": "surface energy and band edges", "of": {"face": "(0 2 -2 1)", "terminations": ["2 O (out of 3 O), with B at 0.38 Å beneath it as cut", "O, with O (out of 3 O) at 0.14 Å and Sr at 0.35 Å beneath it as cut"]}, "method": {"name": "r²SCAN+U (U = 2.5 eV on Fe) on a slab", "program": "dft"}, "notes": ["The cut isn't flat, but goes round some atoms.", "The cut breaks 20.9 Sr–O (2.53 to 2.88 Å), 2.3 Fe–O (2.03 Å) and 1.2 Y–O (2.27 Å) bonds per nm², for the two new faces together.", "The slab's two sides differ, so its energy and stress are their means, and any pair of numbers is in the order of the terminations.", "With a U, the d or f electrons at a face may have several states, and no other was sought.", "The slab is bare and stoichiometric. A learned potential (PET-OMat) chose its cut.", "The remaining notes are on the crystal's structure and ground state.", "In our tests on oxides, the gap in r²SCAN with a U missed measured ones by 0.5 eV on average, and was about as often too wide as too narrow.", "r²SCAN+U can choose the wrong magnetic order, or give one to a crystal that really has none."], "caution": "Some of these results are doubtful; see the notes after them.", "structure": {"cell": {"a": 12.202, "c": 9.182}, "sites": [["Sr", "18f", 0.043, 0.4714, 0.3062], ["Y", "3a", 0, 0, 0], ["Fe", "3b", 0, 0, 0.5], ["B", "18f", 0.0574, 0.1939, 0.2403], ["O", "18f", 0.0055, 0.263, 0.1904], ["O", "18f", 0.0341, 0.872, 0.1496], ["O", "18f", 0.0461, 0.1596, 0.386]], "relaxed_in": "r²SCAN+U (U = 2.5 eV on Fe)", "starting_structure": "a calculated one from the Materials Cloud three-dimensional crystals database, as copied in the data set Massive Atomic Diversity", "slab": {"atoms": 160, "thickness_A": 22.9, "surface_cell": {"a": 9.33, "b": 9.33, "gamma": 98.4}}}, "values": {"mean_surface_energy_J_per_m2": null, "ionisation_energy_eV": null, "electron_affinity_eV": null}, "ground_state": {"method": "r²SCAN+U", "program": "dft", "energy_above_hull_meV_per_atom": 0, "magnetic_order": "ferromagnetic", "kind_of_order_is_decided_in_this_method": false}, "notes_on_the_results": {"notes": ["As cut, the slab has an electric field inside, from a polar cut or from charge that passes between its sides, and it wasn't relaxed. Another termination of this face needn't have one. Such a field tilts a slab's levels, and makes its energy depend on its thickness. So its figures are unreliable, and none is given as a value.", "The remaining notes are on the crystal's structure and ground state.", "The magnetic order is undecided, since the lowest states are too close to rank with confidence. The spins lie 7.7 Å or more apart and hardly couple, so they would be paramagnetic at all but the lowest temperatures."], "on_the_method": {"known_error": "None applies, since it gives no value."}}, "run_times": {"this_property": ["The learned potential PET-OMat, first guess at the structure, which DFT may not use (32 atoms): 19 s on 4 vCPUs (Intel Xeon).", "The learned potential PET-OMat, screening and relaxations of candidate slabs, 6 runs: from 12 s (at most 96 atoms) to 14 min (at most 200 atoms, 8 faces) on 16 vCPUs (AMD EPYC), summing to 35 min.", "r²SCAN+U single point, 13 runs (spin-polarised): from 11 s (32 atoms, 54 k-points) to 11 min (160 atoms, 9 k-points, cell with vacuum) on 16 vCPUs (AMD EPYC), summing to 30 min.", "r²SCAN+U single point, 2 runs (spin-polarised, cell with vacuum): 12 min (96 atoms, 64 k-points) and 21 min (160 atoms, 36 k-points) on 32 vCPUs (AMD EPYC).", "r²SCAN+U relaxation in a fixed cell, 4 runs (spin-polarised, cell with vacuum): from 1.8 min (64 atoms, 6 k-points, 9 steps) to 7.0 min (256 atoms, 3 k-points, 8 steps) on 16 vCPUs (AMD EPYC), summing to 15 min.", "r²SCAN+U single point with band energies, 3 runs (spin-polarised): from 9 s (32 atoms, 3×3×3 k-mesh, bands at 1 k-point) to 11 min (256 atoms, 3 k-points, bands at 11 k-points, cell with vacuum) on 16 vCPUs (AMD EPYC), summing to 14 min.", "HSE06 single point with band energies (32 atoms, 3×3×3 k-mesh, bands at 3 k-points, spin-polarised): 1.7 min on 16 vCPUs (AMD EPYC).", "HSE06 single point (64 atoms, 4 k-points, spin-polarised, cell with vacuum): 57 min on 16 vCPUs (AMD EPYC).", "Together these used 59 vCPU-hours.", "These runs were for 4 cuts of its faces together."]}}